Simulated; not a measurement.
{"formula": "Cs3HoY2S6", "space_group": "C2/m", "property": "effective masses", "method": {"name": "r²SCAN+rVV10 without spin–orbit coupling or phonons, as the bare bands' conductivity masses, averaged over each edge's carriers at 300 K", "program": "Our DFT code and BoltzTraP2 26.3.1", "known_error": "We have no test with 4f electrons in the core, and in our tests against HSE06 with spin–orbit coupling, r²SCAN's mean masses were 8% off for the electrons of 12 semiconductors and 13% off for the holes of nine, which were mostly too light."}, "notes": ["A carrier's mass is the harmonic mean over directions.", "The distance to the next band is the least at one k-point, among the states within 0.1 eV of the edge.", "Real 4f levels, which are left out, can lie within the gap, and then take the place of a band edge.", "Spin–orbit coupling splits a degenerate valence top, and can make the holes' density-of-states mass lighter.", "Coordinates of k are in the reciprocal axes of the conventional cell.", "The remaining notes are on the crystal's structure and ground state.", "Ho is calculated as trivalent, with its 4f electrons held in the core, so their moment and levels are left out. Its PAW file is pslibrary's, regenerated with an added f projector that was set by agreement with VASP.", "The gap in r²SCAN+rVV10 is usually too narrow, but the 4f levels that are left out, above all Pr's and Tb's, can really lie inside a wide gap, and make the real one narrower still."], "structure": {"cell": {"a": 7.019, "b": 12.156, "c": 8.353, "beta": 106.27}, "sites": [["Cs", "2a", 0, 0, 0], ["Cs", "4g", 0, 0.3331, 0], ["Ho", "2d", 0, 0.5, 0.5], ["Y", "4h", 0, 0.1666, 0.5], ["S", "4i", 0.2293, 0, 0.683], ["S", "8j", 0.2266, 0.3342, 0.6827]], "relaxed_in": "r²SCAN+rVV10", "starting_structure": "a calculated one from the Alexandria database"}, "values": {"electron_mass_mₑ": 0.48, "electron_masses_by_direction_mₑ": {"along a": 0.44, "along b": 0.45, "normal to the ab plane": 0.57}, "electron_density_of_states_mass_mₑ": 1.2, "effective_density_of_conduction_states_at_300_K_per_cm3": 3.2e+19, "conduction_bottom_at": "zone-boundary point k = (0.5, 0.5, −0.5)", "distance_to_the_next_conduction_band_eV": 0.58, "hole_mass_mₑ": 1.0, "hole_masses_by_direction_mₑ": {"along b": 0.73, "along a": 0.73, "normal to the ab plane": 4.8}, "hole_density_of_states_mass_mₑ": 1.9, "effective_density_of_valence_states_at_300_K_per_cm3": 6.8e+19, "valence_top_at": "Γ", "distance_to_the_next_valence_band_eV": 0.0}, "ground_state": {"method": "r²SCAN+rVV10", "program": "our DFT code", "energy_above_hull_meV_per_atom": 3, "magnetic_order_without_4f_moments": "none"}, "notes_on_the_results": {"notes": ["Two bands meet at the valence top, to within 5 meV."]}, "run_times": {"this_property": ["Our DFT code, r²SCAN+rVV10 single point with band energies, 6 runs (12 atoms, 30 k-points): from 20 s (bands at 56 k-points) to 67 s (bands at 262 k-points) on 16 vCPUs (Intel Xeon), summing to 3.7 min.", "BoltzTraP2, band interpolation and Boltzmann transport (12 atoms, 6 bands, 619 irreducible k-points): 49 s on 4 vCPUs (AMD EPYC).", "Together these used 62 vCPU-minutes."]}}